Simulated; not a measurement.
{"formula": "Sn2TeS", "space_group": "Pmc2_1", "property": "effective masses", "method": {"name": "r²SCAN+rVV10 without spin–orbit coupling or phonons, as the bare bands' conductivity masses, averaged over each edge's carriers at 300 K", "program": "The DFT code and BoltzTraP2 26.3.1", "known_error": "In our tests against HSE06 with spin–orbit coupling, r²SCAN's mean masses were 8% off for the electrons of 12 semiconductors and 13% off for the holes of nine, which were mostly too light."}, "notes": ["A carrier's mass is the harmonic mean over directions.", "The distance to the next band is the least at one k-point, among the states within 0.1 eV of the edge.", "Spin–orbit coupling on its heavy atoms can change the masses markedly.", "Coordinates of k are in the reciprocal axes of the conventional cell."], "caution": "The crystal's structure or ground state is in some doubt; see the notes after the results.", "values": {"electron_mass_mₑ": 0.26, "electron_masses_by_direction_mₑ": {"along b": 0.18, "along a": 0.26, "along c": 0.52}, "electron_density_of_states_mass_mₑ": 0.27, "effective_density_of_conduction_states_at_300_K_per_cm3": 3.5e+18, "conduction_bottom_at": "zone-boundary point k = (0.5, 0, 0)", "distance_to_the_next_conduction_band_eV": 0.29, "hole_mass_mₑ": 0.22, "hole_masses_by_direction_mₑ": {"along a": 0.12, "along b": 0.32, "along c": 0.54}, "hole_density_of_states_mass_mₑ": 0.27, "effective_density_of_valence_states_at_300_K_per_cm3": 3.6e+18, "valence_top_at": "zone-boundary point k = (0, 0.5, 0)", "distance_to_the_next_valence_band_eV": 0.6}, "structure": {"cell": {"a": 4.171, "b": 4.746, "c": 11.67}, "sites": [["Sn", "2a", 0, 0.0867, 0], ["Sn", "2b", 0.5, 0.3111, 0.2374], ["Te", "2a", 0, 0.2542, 0.7498], ["S", "2b", 0.5, 0.252, 0.4581]], "relaxed_in": "r²SCAN+rVV10", "starting_structure": "a calculated one from the Open Quantum Materials Database"}, "ground_state": {"method": "r²SCAN+rVV10", "program": "dft", "energy_above_hull_meV_per_atom": 43, "magnetic_order": "none"}, "notes_on_the_results": {"notes": ["The remaining notes are on the crystal's structure and ground state.", "In r²SCAN+rVV10, a gap as narrow as this crystal's is often half the real one, or less."]}, "run_times": {"this_property": ["r²SCAN+rVV10 single point with band energies (8 atoms, 100 k-points, bands at 54 k-points): 27 s on 4 vCPUs (Intel Xeon).", "r²SCAN+rVV10 single point with band energies, 5 runs (8 atoms, 100 k-points): from 9 s (bands at 231 k-points) to 13 s (bands at 320 k-points) on 16 vCPUs, summing to 53 s.", "BoltzTraP2, band interpolation and Boltzmann transport (8 atoms, 4 bands, 747 irreducible k-points): 25 s on 4 vCPUs (AMD EPYC).", "Together these used 18 vCPU-minutes."]}}